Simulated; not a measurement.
{"material": "amorphous ZrO₂", "defect": "Co in place of Zr", "method": "These results are calculated by density functional theory, in the hybrid HSE06 unless a key names another functional. The film is modelled by 6 periodic cells, with no surface, which were chosen from 12 for a low energy and a wide gap. First the learned potential PET-MAD-S 1.6 quenched them from the melt at about 70 K/ps, with springs to keep hot anions from pairing. r²SCAN then aged each by keeping whichever of over 100 local disturbances lowered it, and r²SCAN+rVV10 relaxed it to zero stress. Plain r²SCAN then relaxed its atoms once more. Each site is a random Zr atom of a cell. The film only relaxes about the defect, and isn't melted or annealed with it, so an impurity that was there during growth may be bonded otherwise. Our plane-wave PAW DFT code relaxed each charge at fixed volume and spin, first in r²SCAN (500 eV) from distorted starts and from the neighbouring charges' structures, and then in HSE06 (450 eV) from the best of those, and at some sites also from the bond that two holes make in the cell with nothing added, at Γ. Spin–orbit coupling and zero-point motion are left out. Charged cells have Kumagai and Oba's correction, and vertical levels that of Gake et al., both in our own code, with the film's dielectric constants from perturbation theory in r²SCAN, at Γ in one to three of its cells. A carrier that is trapped away from the defect gets a point charge of its own, even in a neutral cell. Where such a neutral has one pair and no spin, the defect's point charge is shifted by the dipole of the ions' moves. With a distant carrier the correction is rough, and can be off by more than the error stated below.", "known_error": "In our tests, mostly on vacancies, H and main-group guests in oxides and nitrides, a site's thermodynamic level in HSE06 moved by 0.05 eV in VASP at the same structures (root mean square), by 0.2 in a cell four times as large, and by 0.2 with 60% more starts, which moved a mean of six sites by 0.1. Most hardly moved, and a few by 1 eV or more. Those starts moved HSE06's vertical levels by 0.4 eV, and formation energies in both HSE06 and r²SCAN by 0.2, apart from two sites in Si₃N₄. Where we compared them, HSE06's gaps of such cells lay from about 1.5 eV under measured ones (SiO₂ and AlN) to about 1 over (Nb₂O₅), so whether a level near an edge is in a real film's gap isn't settled.", "check_against_measurements": "In HSE06, eleven vertical levels in amorphous oxides were 0.9 eV from measured absorption, photoemission and detrapping energies (root mean square), which misses our bar of 0.6, though an absorption also has the attraction that these leave out. The error in a change was 1.2 eV, against 2.1 for predicting none. HSE06's thermodynamic levels in two silicate glasses failed against redox potentials in melts: under 80% of pairs were in order, and changes were worse than predicting none. A melt compensates each charge and these cells don't, and the errors follow the defect's charge, by about 1 eV for each unit.", "definitions": "A level is the Fermi level at which two relaxed charges are equal in energy, whatever barrier lies between them. A vertical level keeps the atoms of its first charge, and has no attraction between electron and hole. Each method's edges are its own highest filled and lowest empty levels of the same cell with nothing added. They can be tail states, and they and the film's own traps can lie on the miscoordinated atoms that a fast quench leaves. U is the level at which a charge gains an electron less that at which it loses one. It is given only at sites where every carrier is on or beside the defect, and the spin on the Co changes in both steps with no bond between anions made or broken, so its mean needn't be the difference of the mean levels. A carrier counts as spread if under about half of it lies in a sphere of 15 atoms' volume. So small a cell can't hold a shallow, hydrogen-like state. A state with no unpaired electron is spin-restricted. Each method has its own state of each charge, which is the lowest that it found before any correction, except that one with a spread carrier has to be 0.7 eV lower to count, and one with a carrier trapped elsewhere 0.5 eV. Charges that weren't tried can be lower, as the film itself can trap further carriers. A bond is any contact within 0.45 Å of the covalent radii's sum that no third atom bridges at over 80°. But two cations, or two anions, that have two N or O neighbours in common count as bonded only if they share a filled orbital near the gap. Formation energies have the Fermi level at the method's own valence edge, and exchange atoms with fcc Co and ω-Zr. They leave out what the glass itself gained, where undoing the defect shows a gain. If the Co held all the change, its formal valence would be the charge plus 4.", "charges_tried": ["+1", "0", "−1", "−2", "−3"], "sites": 6, "levels": [{"charges": "+1/0", "above_valence_edge_in_hse06_ev": null, "below_conduction_edge_in_hse06_ev": null, "above_valence_edge_by_site_in_hse06_ev": [null, null, null, null, 2.16, 1.87], "above_valence_edge_where_all_carriers_are_on_or_beside_the_defect_in_hse06_ev": null, "above_valence_edge_in_r2scan_ev": null, "notes_on_hse06": ["At 2 of the 6 sites there is no value, as at charge +1 and 0 two holes may do better in the bond that they make in the cell with nothing added, which the search didn't settle.", "At 2 of the 6 sites there is no value, as at charge +1 two holes may do better in the bond that they make in the cell with nothing added, which the search didn't settle.", "At 1 of the 6 sites a carrier lies mainly on the film's atoms beyond the defect's first neighbours at charge +1, in a trap that the film has anyway or that the defect made."]}, {"charges": "0/−1", "above_valence_edge_in_hse06_ev": null, "below_conduction_edge_in_hse06_ev": null, "above_valence_edge_by_site_in_hse06_ev": [null, null, 1.43, 1.33, 0.92, 1.2], "above_valence_edge_in_r2scan_ev": null, "notes_on_hse06": ["At 2 of the 6 sites there is no value, as at charge 0 two holes may do better in the bond that they make in the cell with nothing added, which the search didn't settle.", "At 1 of the 6 sites the spin changes on the atoms beside the Co, and hardly on the Co itself."]}, {"charges": "−1/−2", "above_valence_edge_in_hse06_ev": {"mean": 2.2, "standard_deviation": 0.18, "sites": 6}, "below_conduction_edge_in_hse06_ev": {"mean": 3.0, "standard_deviation": 0.25, "sites": 6}, "above_valence_edge_by_site_in_hse06_ev": [1.87, 2.2, 2.39, 2.24, 2.34, 2.18], "above_valence_edge_in_r2scan_ev": {"mean": 1.88, "standard_deviation": 0.2, "sites": 6}}, {"charges": "−2/−3", "above_valence_edge_in_hse06_ev": {"mean": 5.04, "standard_deviation": 0.3, "sites": 6}, "below_conduction_edge_in_hse06_ev": {"mean": 0.17, "standard_deviation": 0.3, "sites": 6}, "above_valence_edge_by_site_in_hse06_ev": [4.95, 4.83, 5.29, 4.72, 5.5, 4.95], "above_valence_edge_in_r2scan_ev": {"mean": 3.83, "standard_deviation": 0.28, "sites": 6}, "notes_on_hse06": ["At 2 of the 6 sites it lies above the conduction edge, so charge −3 is at best metastable."]}, {"charges": "+1/−1", "above_valence_edge_in_hse06_ev": null, "below_conduction_edge_in_hse06_ev": null, "above_valence_edge_by_site_in_hse06_ev": [null, null, null, null, 1.54, 1.53], "above_valence_edge_where_all_carriers_are_on_or_beside_the_defect_in_hse06_ev": null, "above_valence_edge_in_r2scan_ev": null, "notes_on_hse06": ["At 4 of the 6 sites there is no value, as at charge +1 two holes may do better in the bond that they make in the cell with nothing added, which the search didn't settle.", "At 1 of the 6 sites a carrier lies mainly on the film's atoms beyond the defect's first neighbours at charge +1, in a trap that the film has anyway or that the defect made."]}], "vertical_levels": [{"from_charge": "+1", "to_charge": "0", "above_valence_edge_in_hse06_ev": null, "below_conduction_edge_in_hse06_ev": null, "above_valence_edge_by_site_in_hse06_ev": [null, null, null, null, 2.84, null], "notes_on_hse06": ["At 5 of the 6 sites there is no value, as a carrier lay away from the defect, the orbital nearest the gap wasn't the defect's, the changed state wasn't found on it, a calculation failed, or a relaxed state is in doubt. Any mean leaves such sites out."]}, {"from_charge": "0", "to_charge": "+1", "above_valence_edge_in_hse06_ev": {"mean": -0.23, "sites": 1}, "below_conduction_edge_in_hse06_ev": {"mean": 5.38, "sites": 1}, "above_valence_edge_by_site_in_hse06_ev": [null, null, -0.23, null, null, null], "notes_on_hse06": ["At 5 of the 6 sites there is no value, as a carrier lay away from the defect, the orbital nearest the gap wasn't the defect's, the changed state wasn't found on it, a calculation failed, or a relaxed state is in doubt. Any mean leaves such sites out.", "At 1 of the 6 sites it lies within the valence band."]}, {"from_charge": "0", "to_charge": "−1", "above_valence_edge_in_hse06_ev": null, "below_conduction_edge_in_hse06_ev": null, "above_valence_edge_by_site_in_hse06_ev": [null, null, 2.9, 2.18, 2.28, 2.56], "notes_on_hse06": ["At 2 of the 6 sites there is no value, as a carrier lay away from the defect, the orbital nearest the gap wasn't the defect's, the changed state wasn't found on it, a calculation failed, or a relaxed state is in doubt. Any mean leaves such sites out."]}, {"from_charge": "−1", "to_charge": "0", "above_valence_edge_in_hse06_ev": {"mean": 0.08, "standard_deviation": 0.15, "sites": 4}, "below_conduction_edge_in_hse06_ev": {"mean": 5.07, "standard_deviation": 0.15, "sites": 4}, "above_valence_edge_by_site_in_hse06_ev": [null, null, 0.28, -0.09, 0.04, 0.1], "notes_on_hse06": ["At 2 of the 6 sites there is no value, as a carrier lay away from the defect, the orbital nearest the gap wasn't the defect's, the changed state wasn't found on it, a calculation failed, or a relaxed state is in doubt. Any mean leaves such sites out.", "At 1 of the 6 sites it lies within the valence band."]}, {"from_charge": "−1", "to_charge": "−2", "above_valence_edge_in_hse06_ev": {"mean": 3.42, "standard_deviation": 0.23, "sites": 6}, "below_conduction_edge_in_hse06_ev": {"mean": 1.79, "standard_deviation": 0.23, "sites": 6}, "above_valence_edge_by_site_in_hse06_ev": [3.05, 3.72, 3.5, 3.32, 3.4, 3.56]}, {"from_charge": "−2", "to_charge": "−1", "above_valence_edge_in_hse06_ev": {"mean": 1.15, "standard_deviation": 0.17, "sites": 6}, "below_conduction_edge_in_hse06_ev": {"mean": 4.06, "standard_deviation": 0.26, "sites": 6}, "above_valence_edge_by_site_in_hse06_ev": [0.9, 1.13, 1.37, 1.24, 1.27, 1.01]}, {"from_charge": "−3", "to_charge": "−2", "above_valence_edge_in_hse06_ev": {"mean": 3.83, "standard_deviation": 0.27, "sites": 6}, "below_conduction_edge_in_hse06_ev": {"mean": 1.38, "standard_deviation": 0.31, "sites": 6}, "above_valence_edge_by_site_in_hse06_ev": [3.93, 3.5, 4.08, 3.7, 4.17, 3.57]}], "u_by_charge_in_hse06_ev": {"−1": null, "−2": {"mean": 2.84, "standard_deviation": 0.26, "sites": 6}}, "states_in_hse06": [{"charge": "+1", "sites_by_where_its_carriers_lie": null, "sites_where_it_is_the_lowest_of_the_charges_tried_somewhere_in_the_gap": 2, "sites_where_the_lowest_charge_is_unknown_as_one_has_no_energy": 4, "sites_by_unpaired_electrons": null, "sites_by_element_with_most_spin": null, "sites_with_a_new_bond_between_anions": null, "spin_on_the_added_Co_where_the_state_has_unpaired_electrons": null, "bonds_of_the_added_Co": null, "formation_energy_in_r2scan_ev": null}, {"charge": "0", "sites_by_where_its_carriers_lie": null, "sites_where_it_is_the_lowest_of_the_charges_tried_somewhere_in_the_gap": 0, "sites_where_the_lowest_charge_is_unknown_as_one_has_no_energy": 4, "sites_by_unpaired_electrons": null, "sites_by_element_with_most_spin": null, "spin_on_the_added_Co_where_the_state_has_unpaired_electrons": null, "bonds_of_the_added_Co": null, "formation_energy_in_r2scan_ev": null}, {"charge": "−1", "sites_by_where_its_carriers_lie": {"on or beside the defect": 6}, "sites_where_it_is_the_lowest_of_the_charges_tried_somewhere_in_the_gap": 2, "sites_where_the_lowest_charge_is_unknown_as_one_has_no_energy": 4, "sites_by_unpaired_electrons": {"4": 5, "2": 1}, "sites_by_element_with_most_spin": {"Co": 6}, "spin_on_the_added_Co_where_the_state_has_unpaired_electrons": {"mean": 2.96, "standard_deviation": 0.52, "sites": 6}, "bonds_of_the_added_Co": {"O": {"mean_number": 5.3, "mean_length_angstrom": 2.0}}, "formation_energy_in_r2scan_ev": {"mean": 9.77, "standard_deviation": 0.58, "sites": 6}}, {"charge": "−2", "sites_by_where_its_carriers_lie": {"on or beside the defect": 6}, "sites_where_it_is_the_lowest_of_the_charges_tried_somewhere_in_the_gap": 2, "sites_where_the_lowest_charge_is_unknown_as_one_has_no_energy": 4, "sites_by_unpaired_electrons": {"3": 6}, "sites_by_element_with_most_spin": {"Co": 6}, "spin_on_the_added_Co_where_the_state_has_unpaired_electrons": {"mean": 2.73, "standard_deviation": 0.02, "sites": 6}, "bonds_of_the_added_Co": {"O": {"mean_number": 5.3, "mean_length_angstrom": 2.1}}, "formation_energy_in_r2scan_ev": {"mean": 11.66, "standard_deviation": 0.56, "sites": 6}}, {"charge": "−3", "sites_by_where_its_carriers_lie": {"on or beside the defect": 6}, "sites_where_it_is_the_lowest_of_the_charges_tried_somewhere_in_the_gap": 1, "sites_where_the_lowest_charge_is_unknown_as_one_has_no_energy": 4, "sites_by_unpaired_electrons": {"2": 6}, "sites_by_element_with_most_spin": {"Co": 6}, "spin_on_the_added_Co_where_the_state_has_unpaired_electrons": {"mean": 2.06, "standard_deviation": 0.06, "sites": 6}, "bonds_of_the_added_Co": {"O": {"mean_number": 4.5, "mean_length_angstrom": 2.11}}, "formation_energy_in_r2scan_ev": {"mean": 15.49, "standard_deviation": 0.77, "sites": 6}}], "film": {"cells": 6, "atoms_in_a_cell": {"O": 72, "Zr": 36}, "atoms_of_all_its_cells_by_number_of_bonds_in_r2scan": {"O": {"2": 12, "3": 262, "4": 156, "5": 2}, "Zr": {"5": 6, "6": 79, "7": 109, "8": 21, "9": 1}}, "density_in_r2scan_rvv10_g_per_cm3": 5.51, "static_dielectric_constant_in_r2scan": 21.55, "electronic_dielectric_constant_in_r2scan": 4.72, "gap_in_hse06_ev": 5.21, "gap_in_r2scan_ev": 4.05, "cells_found_to_trap_one_hole_stably_with_nothing_added_in_hse06": "6 of 6", "level_of_that_hole_above_valence_edge_in_hse06_ev": {"mean": 0.97, "standard_deviation": 0.06, "sites": 6}, "cells_found_to_trap_one_electron_stably_with_nothing_added_in_hse06": "6 of 6", "level_of_that_electron_above_valence_edge_in_hse06_ev": {"mean": 4.61, "standard_deviation": 0.12, "sites": 6}}, "run_times": ["a batch of r²SCAN relaxations in our DFT code, 139 runs (108 atoms): 10 to 772 s each on 16 vCPUs (AMD EPYC, Intel Xeon).", "a batch of HSE06 relaxations in our DFT code, 47 runs (108 atoms): 42 to 3,283 s each on 16 vCPUs (AMD EPYC).", "a batch of HSE06 single points in our DFT code, 6 runs (108 atoms): 526 to 1,073 s each on 16 vCPUs (AMD EPYC).", "a further HSE06 relaxation in our DFT code (108 atoms): 547 s on 16 vCPUs (Intel Xeon).", "a further HSE06 relaxation in our DFT code, 2 runs (108 atoms): 1,771 to 2,030 s each on 8 vCPUs (Intel Xeon).", "a further r²SCAN relaxation in our DFT code (108 atoms): 323 s on 16 vCPUs (Intel Xeon)."]}